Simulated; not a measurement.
{"formula": "YSi2", "space_group": "P6/mmm", "property": "relaxed structure and ground state", "method": {"name": "r²SCAN+rVV10", "program": "dft", "in_general": "The crystal is relaxed with density functional theory in a plane-wave PAW code, using r²SCAN+rVV10, with spin. That is r²SCAN, a meta-GGA functional, with the nonlocal rVV10 term for dispersion forces. DFT starts from a learned potential's guess (PET-MAD or PET-OMat) where that lies near the starting structure, and from the starting structure too where the guess goes far. A few collinear magnetic orders are tried wherever a moment survives, and the relaxation keeps the starting symmetry unless such an order lowers it. All this is at 0 K, for perfectly ordered crystals, without zero-point energy, spin–orbit coupling or a Hubbard U.", "caveats": ["The real crystal lacks some of its Si. This is the ideal structure, with none missing."]}, "structure": {"cell": {"a": 4.059, "c": 3.984}, "sites": [["Y", "1a", 0, 0, 0], ["Si", "2d", "1/3", "2/3", 0.5]], "relaxed_in": "r²SCAN+rVV10", "starting_structure": "a calculated one from the Materials Project", "before_relaxation": {"space_group": "P6/mmm", "cell": {"a": 4.075, "c": 3.99}, "sites": [["Y", "1a", 0, 0, 0], ["Si", "2d", "1/3", "2/3", 0.5]]}}, "values": {"volume_Å3_per_atom": 18.95, "density_g_per_cm3": 4.24, "formation_energy_eV_per_atom": -0.576, "cohesive_energy_eV_per_atom": 5.24, "band_gap_eV": 0.0, "magnetic_order": "none"}, "notes_on_the_results": {"notes": ["Relaxed YSi₂: space group P6/mmm, 3 atoms in the primitive cell, 18.95 Å³ per atom, 4.24 g/cm³", "Neighbours: Y has 12 Si at 3.08 Å. Si has 3 Si at 2.34 Å and 6 Y at 3.08 Å. The shortest Y–Y distance is 3.98 Å.", "Formation energy: −0.576 eV per atom, from hcp Y (space group P6_3/mmc, ferromagnetic in r²SCAN+rVV10, unlike the real metal; the moments lower it by about 40 meV per atom) and Si (space group Fd-3m).", "Cohesive energy: 5.24 eV per atom, from free atoms. The elements' own are Y 4.34, Si 4.82. The calculated values leave out spin–orbit coupling, which lowers the cohesive energy of this crystal by 0.03 eV per atom, to 5.21. That estimate has only the changes in the elements' own cohesive energies.", "Magnetism: no moments. No lower state came from starting with parallel or opposed spins.", "Band gap (r²SCAN+rVV10): none, so it is a metal. The density of states at the Fermi level, averaged over about 0.1 eV, is 0.61 per eV per atom."]}, "run_times": {"this_calculation": ["r²SCAN+rVV10 single point, 11 runs: from 2 s (3 atoms, 9×9×9 k-mesh, light settings) to 6 s (6 atoms, 500 k-points, spin-polarised, light settings) on 4 vCPUs (AMD EPYC), summing to 41 s.", "r²SCAN+rVV10 relaxation (3 atoms, 810 k-points, 4 steps): 5 s on 4 vCPUs (AMD EPYC).", "r²SCAN+rVV10 relaxation (3 atoms, 4,352 k-points, 5 steps): 5 s on 16 vCPUs (AMD EPYC).", "r²SCAN+rVV10 single point with band energies (3 atoms, 10×10×10 k-mesh, bands at 288 k-points): 5 s on 4 vCPUs (AMD EPYC).", "Together these used 4.7 vCPU-minutes."]}}